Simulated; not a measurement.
{"formula": "K2Mn(SO4)2·2H2O", "space_group": "P-1", "property": "the gap in a hybrid made for molecules, with unscreened exchange at long range", "method": {"name": "a long-range corrected hybrid, starting from the crystal as relaxed in r²SCAN+U (U = 1.7 eV on Mn)", "program": "dft", "settings": {"hybrid": "CAM-B3LYP"}, "run_in": "CAM-B3LYP", "as_run": ["The DFT code calculated the crystal as relaxed in r²SCAN+U, with no atom moved and in its magnetic order, in CAM-B3LYP, which has 19% exact exchange at short range and 65% at long range, with parameters fitted to molecules."], "in_general": "CAM-B3LYP (Yanai et al., 2004) and LC-ωPBE (Vydrov and Scuseria, 2006) lack a crystal's screening. Spin–orbit coupling and zero-point motion are left out. Allowing for those, in our tests CAM-B3LYP's gaps were 1 to 3 eV too wide in semiconductors and main-group oxides, and LC-ωPBE's 4 to 5, reaching 5 and 7 with partly filled d shells. CAM-B3LYP was within about 1 eV in alkali halides and alkaline-earth fluorides. The DFT code gives the levels and the moments. Our own scripts find the band edges, taking levels between the k-mesh's points from a like hybrid of shorter range."}, "notes": ["The DFT code calculated the crystal as relaxed in r²SCAN+U, with no atom moved and in its magnetic order, in CAM-B3LYP, which has 19% exact exchange at short range and 65% at long range, with parameters fitted to molecules."], "values": {"band_gap_by_CAM-B3LYP_in_eV": 9.0}, "structure": {"cell": {"a": 6.543, "b": 7.312, "c": 10.693, "alpha": 72.76, "beta": 74.07, "gamma": 69.93}, "sites": [["K", "2i", 0.2102, 0.249, 0.0994], ["K", "2i", 0.2635, 0.733, 0.43], ["Mn", "2i", 0.2465, 0.0321, 0.7496], ["H", "2i", 0.1616, 0.4315, 0.7173], ["H", "2i", 0.2638, 0.6563, 0.8612], ["H", "2i", 0.3694, 0.6769, 0.7082], ["H", "2i", 0.3659, 0.3355, 0.7923], ["S", "2i", 0.2559, 0.7748, 0.075], ["S", "2i", 0.2679, 0.2274, 0.4138], ["O", "2i", 0.0746, 0.3693, 0.36], ["O", "2i", 0.1113, 0.8752, 0.1846], ["O", "2i", 0.142, 0.6585, 0.0417], ["O", "2i", 0.1903, 0.1068, 0.5468], ["O", "2i", 0.235, 0.7271, 0.7721], ["O", "2i", 0.2931, 0.3187, 0.729], ["O", "2i", 0.3087, 0.9327, 0.9558], ["O", "2i", 0.3929, 0.087, 0.323], ["O", "2i", 0.4165, 0.3324, 0.4255], ["O", "2i", 0.4646, 0.6446, 0.1184]], "relaxed_in": "r²SCAN+U (U = 1.7 eV on Mn)", "starting_structure": "a measured one from the Crystallography Open Database"}, "notes_on_the_results": {"notes": ["Band gap (CAM-B3LYP): 9.00 eV, indirect, from the zone-boundary point k = (0.5, 0.5, 0) to Γ. The least direct gap is 9.18 eV, at Γ. r²SCAN+U's own gap is 4.80 eV, and its least direct gap is 4.99 eV. Here k is in the reciprocal axes of the conventional cell.", "Moments in CAM-B3LYP: Mn 4.29 (4.29 before) μB, with a net moment of 0.00 μB per formula unit."]}, "run_times": {"this_calculation": ["CAM-B3LYP single point (38 atoms, 18 k-points, spin-polarised): 7.0 min on 16 vCPUs (AMD EPYC).", "The DFT code, double-range-separated hybrid single point with band energies (38 atoms, 18 k-points, bands at 7 k-points, spin-polarised): 21 min on 16 vCPUs (Intel Xeon).", "Together these used 7.4 vCPU-hours."]}}